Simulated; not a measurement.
{"material": "amorphous Ti₀.₈Hf₀.₂O₂ on InP", "family": "amorphous insulators on silicon, germanium and other cubic channels", "design": {"channel": "InP", "host": "Ti", "guest": "Hf", "share": 0.2, "nitrogen": 0}, "what": "one periodic stack of amorphous Ti₀.₈Hf₀.₂O₂ and InP(001), with two interfaces", "formula": "Hf10In48Ti40O112P40", "method": "A stack is periodic, with two abrupt interfaces on InP(001), and has no native oxide, interlayer, hydrogen or fixed charge. Both of the channel's faces end in In. The insulator has just enough extra anions to take the electrons of the faces' cut bonds. The insulator was melted and quenched between the faces by the learned potential PET-MAD, with every mass set to 25 u, under restraints that keep the channel whole, its back bonds free of anions, the anions apart and the film unpolarised. Then r²SCAN relaxed it for up to about eight steps at one k-point, with the channel's inner planes held, and lined up the two sides by the potentials at their atoms. The insulator's edges are medians over 6 cells of the glass alone, which PET-MAD quenched and r²SCAN relaxed. They are from PBE0 with 1/ε∞ of exact exchange, in one snapshot of PET-MAD's zero-point and 300 K vibrations. The channel's edges are HSE06's at r²SCAN's lattice, with the valence edge raised as spin–orbit coupling raises r²SCAN's. The code is our DFT code, but for the channel's lattice and spin–orbit shift and the glass's ε∞, which are VASP's.", "check_against_measurements": {"summary": "This method failed its check, against internal photoemission from one group on 12 channels and photoemission from seven groups on silicon. Between channels, a change in the insulator's conduction edge over the channel's valence edge was 0.68 eV off (root mean square), where 0.5 was allowed and predicting no change gives 0.70. A change of insulator was 0.69 eV off for electrons, against 0.64, and 0.87 for holes, against 0.92. Without silica, both were about twice as far off as predicting no change. Against internal photoemission, the conduction edges of insulators other than silica lay 0.5 eV too low on silicon, on average, and 0.5 eV too high on germanium. Barriers for holes were 0.7 eV too high on average, and Al₂O₃'s and HfO₂'s on silicon 0.9 to 2.3 eV too high. Nine of the alloy channels weren't compared, SiGe among them. The channel's gap, which the barrier for electrons subtracts, is unchecked, as are the density, the permittivity and the bonds.", "properties": {}}, "caveats": ["The potential feels no long-range field, and it sets where the ions near the interface end up, and so the interface's dipole. Melting eight pairs again in r²SCAN moved their mean barriers by up to 0.7 eV, and the standard errors leave that out.", "A stack has a gap if r²SCAN gives it over 0.3 eV at its one k-point. The others are averaged in, and the mean is unsound if they are the majority.", "By our own rule, a cell is partly crystallised if its cations' strongest Bragg peak is over half a perfect crystal's. Glassy ones have 0.15 to 0.4 of it, and some lie between.", "The hybrid's gaps of these glasses can miss those of real films by about 2 eV either way. Silica's is 9.9 eV against a measured 8.9 (Afanas'ev and Stesmans, 2000)."], "this_stack": {"electron_barrier_ev": 1.413, "hole_barrier_ev": 2.065, "r2scan_gap_at_one_k_point_ev": 1.61}, "mean_of_all_stacks": {"electron_barrier_ev": 1.375, "hole_barrier_ev": 2.102, "percent_with_a_gap": 100.0}, "partly_crystallised": false, "strongest_bragg_peak_of_the_cations": 0.211, "mean_atom_of_the_channel_faces": {"bonds_to_insulator_anions": 2.625, "bonds_to_insulator_cations": 0.188, "bonds_along_the_face": 0.0, "share_with_under_four_bonds": 0.0}, "largest_force_left_ev_angstrom": 0.182, "quench_ps": 13.8, "structure_from_learned_potential": {"lattice_angstrom": [[11.81, 0.0, 0.0], [0.0, 11.81, 0.0], [0.0, 0.0, 33.41]], "sites_fractional": [["In", 0.9947, 0.0316, 0.4313], ["In", 0.2346, 0.2583, 0.4381], ["In", 0.0069, 0.5022, 0.4432], ["In", 0.2233, 0.742, 0.4321], ["In", 0.513, 0.0487, 0.4535], ["In", 0.7535, 0.2702, 0.443], ["In", 0.5204, 0.515, 0.4388], ["In", 0.77, 0.7637, 0.4439], ["P", 0.1236, 0.3852, 0.3926], ["P", 0.3751, 0.1308, 0.4015], ["P", 0.1203, 0.8906, 0.3939], ["P", 0.3776, 0.6301, 0.3988], ["P", 0.6288, 0.381, 0.3949], ["P", 0.8609, 0.1431, 0.3893], ["P", 0.6232, 0.8888, 0.4035], ["P", 0.883, 0.63, 0.399], ["In", 0.0027, 0.2556, 0.3507], ["In", 0.2579, 0.0064, 0.3529], ["In", 0.0, 0.752, 0.3526], ["In", 0.2562, 0.5046, 0.3521], ["In", 0.5014, 0.2512, 0.354], ["In", 0.7451, 0.9961, 0.3533], ["In", 0.5087, 0.7607, 0.3558], ["In", 0.7572, 0.5081, 0.3536], ["P", 0.125, 0.125, 0.3093], ["P", 0.375, 0.375, 0.3093], ["P", 0.125, 0.625, 0.3093], ["P", 0.375, 0.875, 0.3093], ["P", 0.625, 0.125, 0.3093], ["P", 0.875, 0.375, 0.3093], ["P", 0.625, 0.625, 0.3093], ["P", 0.875, 0.875, 0.3093], ["In", 0.0, 0.0, 0.2651], ["In", 0.25, 0.25, 0.2651], ["In", 0.0, 0.5, 0.2651], ["In", 0.25, 0.75, 0.2651], ["In", 0.5, 0.0, 0.2651], ["In", 0.75, 0.25, 0.2651], ["In", 0.5, 0.5, 0.2651], ["In", 0.75, 0.75, 0.2651], ["P", 0.125, 0.375, 0.2209], ["P", 0.375, 0.125, 0.2209], ["P", 0.125, 0.875, 0.2209], ["P", 0.375, 0.625, 0.2209], ["P", 0.625, 0.375, 0.2209], ["P", 0.875, 0.125, 0.2209], ["P", 0.625, 0.875, 0.2209], ["P", 0.875, 0.625, 0.2209], ["In", 0.0, 0.25, 0.1767], ["In", 0.25, 0.0, 0.1767], ["In", 0.0, 0.75, 0.1767], ["In", 0.25, 0.5, 0.1767], ["In", 0.5, 0.25, 0.1767], ["In", 0.75, 0.0, 0.1767], ["In", 0.5, 0.75, 0.1767], ["In", 0.75, 0.5, 0.1767], ["P", 0.125, 0.125, 0.1326], ["P", 0.375, 0.375, 0.1326], ["P", 0.125, 0.625, 0.1326], ["P", 0.375, 0.875, 0.1326], ["P", 0.625, 0.125, 0.1326], ["P", 0.875, 0.375, 0.1326], ["P", 0.625, 0.625, 0.1326], ["P", 0.875, 0.875, 0.1326], ["In", 0.0007, 0.9968, 0.0852], ["In", 0.2492, 0.2463, 0.0876], ["In", 0.0014, 0.4947, 0.0867], ["In", 0.2439, 0.7571, 0.087], ["In", 0.4961, 0.0038, 0.0899], ["In", 0.7543, 0.2466, 0.0886], ["In", 0.4957, 0.5056, 0.0891], ["In", 0.7569, 0.7462, 0.0887], ["P", 0.1139, 0.3551, 0.0415], ["P", 0.3762, 0.1228, 0.0425], ["P", 0.1275, 0.876, 0.0344], ["P", 0.3712, 0.6329, 0.0451], ["P", 0.6272, 0.379, 0.0488], ["P", 0.8612, 0.1112, 0.0434], ["P", 0.6193, 0.8701, 0.0505], ["P", 0.8753, 0.6204, 0.0406], ["In", 0.9759, 0.2233, 0.993], ["In", 0.269, 0.0004, 0.9891], ["In", 0.0282, 0.7116, 0.9949], ["In", 0.2568, 0.4839, 0.0086], ["In", 0.5003, 0.2652, 0.0014], ["In", 0.7079, 0.9949, 0.9978], ["In", 0.4954, 0.766, 0.9991], ["In", 0.7161, 0.516, 0.9976], ["O", 0.5759, 0.2225, 0.4707], ["O", 0.7403, 0.4459, 0.6757], ["O", 0.6372, 0.606, 0.753], ["O", 0.5541, 0.4667, 0.4985], ["Hf", 0.6934, 0.1073, 0.8558], ["Ti", 0.8782, 0.6334, 0.9111], ["O", 0.0546, 0.2913, 0.9413], ["O", 0.8298, 0.9877, 0.5421], ["Hf", 0.4859, 0.5046, 0.9412], ["O", 0.0792, 0.4731, 0.6351], ["O", 0.7723, 0.3395, 0.6032], ["O", 0.2124, 0.1198, 0.9478], ["O", 0.9281, 0.3259, 0.8295], ["O", 0.6041, 0.5377, 0.8936], ["O", 0.076, 0.2819, 0.7599], ["O", 0.0885, 0.1633, 0.4623], ["O", 0.3287, 0.1995, 0.8815], ["O", 0.8932, 0.367, 0.4646], ["O", 0.5559, 0.02, 0.8886], ["O", 0.4137, 0.873, 0.5649], ["O", 0.0057, 0.4956, 0.9006], ["O", 0.4214, 0.9415, 0.4945], ["Ti", 0.2724, 0.1734, 0.5566], ["Ti", 0.6191, 0.3828, 0.8662], ["Ti", 0.2941, 0.9026, 0.5282], ["O", 0.9851, 0.9407, 0.8818], ["Ti", 0.7021, 0.7927, 0.6666], ["O", 0.6371, 0.9749, 0.4939], ["Ti", 0.4976, 0.309, 0.5101], ["O", 0.6971, 0.2641, 0.8236], ["O", 0.353, 0.6049, 0.9318], ["Ti", 0.8531, 0.6976, 0.5606], ["O", 0.178, 0.6661, 0.8899], ["O", 0.2485, 0.4271, 0.8351], ["O", 0.6455, 0.4848, 0.8237], ["O", 0.6193, 0.3827, 0.9573], ["Ti", 0.1838, 0.8207, 0.616], ["O", 0.6663, 0.0314, 0.7208], ["O", 0.993, 0.6816, 0.538], ["O", 0.3444, 0.8449, 0.9659], ["O", 0.0821, 0.9245, 0.6322], ["O", 0.898, 0.0476, 0.6109], ["O", 0.324, 0.8402, 0.6374], ["Ti", 0.9204, 0.7209, 0.7198], ["O", 0.6226, 0.0366, 0.8087], ["Ti", 0.8705, 0.2055, 0.5986], ["O", 0.3309, 0.3725, 0.4756], ["O", 0.6234, 0.8967, 0.5756], ["O", 0.354, 0.4313, 0.6397], ["O", 0.2369, 0.3957, 0.9141], ["O", 0.0907, 0.2588, 0.8689], ["O", 0.3982, 0.4061, 0.981], ["O", 0.8537, 0.3183, 0.9571], ["Ti", 0.6269, 0.2675, 0.6041], ["O", 0.6028, 0.2274, 0.8925], ["O", 0.1822, 0.2689, 0.6803], ["Hf", 0.6363, 0.869, 0.908], ["O", 0.3717, 0.4202, 0.5542], ["O", 0.0532, 0.5097, 0.8068], ["O", 0.1938, 0.8031, 0.5608], ["Hf", 0.9986, 0.269, 0.4994], ["O", 0.0023, 0.9852, 0.784], ["O", 0.5567, 0.8471, 0.758], ["O", 0.5286, 0.3721, 0.7507], ["O", 0.576, 0.614, 0.9763], ["O", 0.6571, 0.6209, 0.4554], ["O", 0.7716, 0.2075, 0.6689], ["Ti", 0.5422, 0.8778, 0.5294], ["Ti", 0.4567, 0.7985, 0.6165], ["O", 0.764, 0.9537, 0.8699], ["O", 0.6731, 0.1579, 0.9737], ["Ti", 0.4275, 0.2594, 0.7692], ["O", 0.0968, 0.4102, 0.4885], ["O", 0.45, 0.1529, 0.9541], ["O", 0.8274, 0.1642, 0.8998], ["O", 0.6266, 0.7192, 0.8241], ["Ti", 0.7918, 0.0121, 0.4936], ["Ti", 0.6838, 0.6235, 0.8582], ["O", 0.8417, 0.1024, 0.8189], ["O", 0.1687, 0.2792, 0.538], ["O", 0.8723, 0.9186, 0.4591], ["Ti", 0.0586, 0.3389, 0.6593], ["O", 0.5752, 0.4451, 0.6064], ["Ti", 0.1569, 0.5319, 0.9173], ["Ti", 0.3552, 0.3428, 0.858], ["Ti", 0.7947, 0.09, 0.7024], ["O", 0.2718, 0.2537, 0.7867], ["O", 0.3888, 0.1957, 0.5224], ["O", 0.9986, 0.2464, 0.6237], ["O", 0.225, 0.0316, 0.5401], ["O", 0.9884, 0.7379, 0.9299], ["O", 0.7606, 0.3744, 0.8899], ["O", 0.9078, 0.7728, 0.6628], ["O", 0.3548, 0.2589, 0.7173], ["Hf", 0.7333, 0.5112, 0.6197], ["O", 0.9332, 0.0019, 0.6951], ["O", 0.4699, 0.3063, 0.8237], ["O", 0.8552, 0.8248, 0.589], ["Ti", 0.2422, 0.4163, 0.5188], ["Ti", 0.4682, 0.144, 0.9041], ["O", 0.9508, 0.3583, 0.6962], ["O", 0.2998, 0.1885, 0.6088], ["O", 0.2123, 0.8737, 0.8909], ["Ti", 0.9578, 0.6218, 0.8156], ["Ti", 0.8058, 0.3359, 0.7046], ["O", 0.2164, 0.5687, 0.5289], ["O", 0.9749, 0.0726, 0.9565], ["O", 0.1001, 0.6493, 0.4637], ["Ti", 0.7164, 0.2686, 0.9401], ["O", 0.7568, 0.7667, 0.7176], ["O", 0.4651, 0.3948, 0.8925], ["Ti", 0.8286, 0.2504, 0.7969], ["O", 0.4395, 0.6504, 0.6028], ["Ti", 0.6722, 0.7565, 0.7709], ["O", 0.7444, 0.7251, 0.8992], ["Ti", 0.647, 0.616, 0.5118], ["Ti", 0.9322, 0.9189, 0.6436], ["Ti", 0.0054, 0.6052, 0.6443], ["O", 0.1676, 0.0663, 0.729], ["O", 0.0417, 0.8154, 0.7285], ["O", 0.844, 0.588, 0.8539], ["O", 0.1371, 0.5766, 0.9699], ["O", 0.6946, 0.6666, 0.6384], ["Ti", 0.1348, 0.6916, 0.5185], ["O", 0.2279, 0.8107, 0.4893], ["Ti", 0.0475, 0.969, 0.7349], ["Hf", 0.3351, 0.7659, 0.9134], ["O", 0.5517, 0.8268, 0.6574], ["Hf", 0.1074, 0.3494, 0.814], ["O", 0.5803, 0.2805, 0.5525], ["O", 0.7756, 0.3845, 0.7585], ["O", 0.7854, 0.9365, 0.9455], ["Hf", 0.3573, 0.2733, 0.6569], ["O", 0.7893, 0.8486, 0.7911], ["O", 0.0052, 0.7658, 0.837], ["O", 0.1262, 0.6918, 0.6318], ["Ti", 0.1839, 0.2389, 0.9164], ["O", 0.4609, 0.1134, 0.7604], ["O", 0.826, 0.5608, 0.9504], ["O", 0.8902, 0.5884, 0.6063], ["O", 0.8461, 0.1525, 0.4802], ["O", 0.8344, 0.1872, 0.7418], ["Hf", 0.8911, 0.9325, 0.8258], ["O", 0.4891, 0.7879, 0.8941], ["O", 0.7558, 0.9361, 0.648], ["O", 0.9735, 0.5935, 0.6973], ["Ti", 0.6402, 0.4632, 0.7684], ["Ti", 0.5689, 0.0033, 0.7618], ["O", 0.7239, 0.5787, 0.5586], ["O", 0.5432, 0.7285, 0.5185], ["Ti", 0.0792, 0.8061, 0.8859], ["O", 0.8899, 0.6522, 0.77], ["O", 0.7747, 0.7241, 0.5084], ["Ti", 0.89, 0.0215, 0.9188], ["Ti", 0.4303, 0.4943, 0.5993], ["O", 0.7062, 0.1303, 0.5926], ["O", 0.5832, 0.8856, 0.9629], ["Ti", 0.7532, 0.979, 0.5913], ["Hf", 0.9359, 0.3293, 0.8967], ["O", 0.9219, 0.2326, 0.5497], ["Ti", 0.1983, 0.2159, 0.7368], ["O", 0.5169, 0.2398, 0.6401]]}, "structure_after_r2scan": {"lattice_angstrom": [[11.81, 0.0, 0.0], [0.0, 11.81, 0.0], [0.0, 0.0, 33.41]], "sites_fractional": [["In", 0.9951, 0.0239, 0.4347], ["In", 0.2322, 0.2487, 0.44], ["In", 0.0079, 0.4918, 0.4464], ["In", 0.224, 0.7381, 0.4291], ["In", 0.5151, 0.037, 0.452], ["In", 0.7583, 0.2647, 0.4463], ["In", 0.5202, 0.5101, 0.4397], ["In", 0.7725, 0.7571, 0.4447], ["P", 0.1236, 0.379, 0.3948], ["P", 0.3743, 0.126, 0.4022], ["P", 0.1174, 0.8885, 0.3938], ["P", 0.3798, 0.6251, 0.3985], ["P", 0.6314, 0.3751, 0.3972], ["P", 0.8628, 0.1385, 0.393], ["P", 0.626, 0.8843, 0.4044], ["P", 0.8851, 0.6232, 0.4004], ["In", 0.0005, 0.2526, 0.3516], ["In", 0.256, 0.005, 0.3527], ["In", 0.9968, 0.7484, 0.3527], ["In", 0.2532, 0.5007, 0.3526], ["In", 0.5002, 0.2499, 0.3546], ["In", 0.7456, 0.9962, 0.3538], ["In", 0.5084, 0.759, 0.3555], ["In", 0.7552, 0.5055, 0.3543], ["P", 0.125, 0.125, 0.3093], ["P", 0.375, 0.375, 0.3093], ["P", 0.125, 0.625, 0.3093], ["P", 0.375, 0.875, 0.3093], ["P", 0.625, 0.125, 0.3093], ["P", 0.875, 0.375, 0.3093], ["P", 0.625, 0.625, 0.3093], ["P", 0.875, 0.875, 0.3093], ["In", 0.0, 0.0, 0.2651], ["In", 0.25, 0.25, 0.2651], ["In", 0.0, 0.5, 0.2651], ["In", 0.25, 0.75, 0.2651], ["In", 0.5, 0.0, 0.2651], ["In", 0.75, 0.25, 0.2651], ["In", 0.5, 0.5, 0.2651], ["In", 0.75, 0.75, 0.2651], ["P", 0.125, 0.375, 0.2209], ["P", 0.375, 0.125, 0.2209], ["P", 0.125, 0.875, 0.2209], ["P", 0.375, 0.625, 0.2209], ["P", 0.625, 0.375, 0.2209], ["P", 0.875, 0.125, 0.2209], ["P", 0.625, 0.875, 0.2209], ["P", 0.875, 0.625, 0.2209], ["In", 0.0, 0.25, 0.1767], ["In", 0.25, 0.0, 0.1767], ["In", 0.0, 0.75, 0.1767], ["In", 0.25, 0.5, 0.1767], ["In", 0.5, 0.25, 0.1767], ["In", 0.75, 0.0, 0.1767], ["In", 0.5, 0.75, 0.1767], ["In", 0.75, 0.5, 0.1767], ["P", 0.125, 0.125, 0.1326], ["P", 0.375, 0.375, 0.1326], ["P", 0.125, 0.625, 0.1326], ["P", 0.375, 0.875, 0.1326], ["P", 0.625, 0.125, 0.1326], ["P", 0.875, 0.375, 0.1326], ["P", 0.625, 0.625, 0.1326], ["P", 0.875, 0.875, 0.1326], ["In", 0.0014, 0.9965, 0.0855], ["In", 0.2503, 0.2451, 0.0873], ["In", 0.0023, 0.4941, 0.0864], ["In", 0.2469, 0.7542, 0.0866], ["In", 0.4975, 0.0017, 0.0899], ["In", 0.7542, 0.2467, 0.0891], ["In", 0.4972, 0.5038, 0.0888], ["In", 0.7583, 0.7447, 0.0889], ["P", 0.1143, 0.3535, 0.0413], ["P", 0.3777, 0.1198, 0.0425], ["P", 0.1302, 0.8775, 0.0355], ["P", 0.3726, 0.6281, 0.0445], ["P", 0.6276, 0.3766, 0.0487], ["P", 0.8573, 0.1072, 0.0448], ["P", 0.6183, 0.8656, 0.0509], ["P", 0.8729, 0.6184, 0.0408], ["In", 0.9743, 0.2199, 0.9963], ["In", 0.2722, 0.9972, 0.9891], ["In", 0.0261, 0.7157, 0.9982], ["In", 0.2622, 0.4756, 0.0075], ["In", 0.5067, 0.2555, 0.0014], ["In", 0.7051, 0.9931, 0.9987], ["In", 0.4994, 0.7579, 0.9987], ["In", 0.7127, 0.511, 0.9968], ["O", 0.5745, 0.2122, 0.4715], ["O", 0.773, 0.4422, 0.6771], ["O", 0.6619, 0.6031, 0.7519], ["O", 0.5553, 0.4611, 0.5], ["Hf", 0.7067, 0.1016, 0.8574], ["Ti", 0.884, 0.6322, 0.9132], ["O", 0.0485, 0.2744, 0.9427], ["O", 0.8097, 0.9648, 0.5479], ["Hf", 0.4823, 0.4915, 0.938], ["O", 0.0937, 0.4562, 0.6389], ["O", 0.7774, 0.3296, 0.6059], ["O", 0.2203, 0.126, 0.9503], ["O", 0.9339, 0.3369, 0.8339], ["O", 0.5965, 0.5287, 0.8901], ["O", 0.1233, 0.2836, 0.7704], ["O", 0.0873, 0.1553, 0.467], ["O", 0.3368, 0.1888, 0.879], ["O", 0.8953, 0.3602, 0.471], ["O", 0.5654, 0.0161, 0.8878], ["O", 0.4068, 0.8496, 0.5613], ["O", 0.0097, 0.496, 0.9056], ["O", 0.4222, 0.9337, 0.4945], ["Ti", 0.2754, 0.1629, 0.5597], ["Ti", 0.6197, 0.3758, 0.8643], ["Ti", 0.292, 0.8925, 0.526], ["O", 0.9949, 0.9443, 0.8855], ["Ti", 0.6953, 0.7762, 0.6697], ["O", 0.6352, 0.9702, 0.4964], ["Ti", 0.4978, 0.298, 0.509], ["O", 0.7132, 0.2596, 0.8256], ["O", 0.3488, 0.5975, 0.9329], ["Ti", 0.874, 0.661, 0.5552], ["O", 0.1795, 0.6704, 0.8922], ["O", 0.2628, 0.4102, 0.8373], ["O", 0.6687, 0.4817, 0.8234], ["O", 0.6183, 0.3786, 0.956], ["Ti", 0.195, 0.8066, 0.6125], ["O", 0.7156, 0.0041, 0.7169], ["O", 0.0074, 0.6252, 0.5336], ["O", 0.3485, 0.8377, 0.9676], ["O", 0.0903, 0.9095, 0.6253], ["O", 0.8883, 0.032, 0.6153], ["O", 0.3323, 0.8411, 0.6346], ["Ti", 0.9439, 0.7186, 0.7188], ["O", 0.644, 0.0373, 0.8074], ["Ti", 0.8787, 0.1936, 0.6068], ["O", 0.337, 0.3567, 0.4786], ["O", 0.6003, 0.8942, 0.5819], ["O", 0.3667, 0.4296, 0.6429], ["O", 0.2285, 0.3986, 0.9276], ["O", 0.0967, 0.2695, 0.8722], ["O", 0.405, 0.3975, 0.9815], ["O", 0.8526, 0.3209, 0.9608], ["Ti", 0.6277, 0.2715, 0.6031], ["O", 0.6132, 0.2207, 0.8928], ["O", 0.2035, 0.2588, 0.6871], ["Hf", 0.6408, 0.8639, 0.9079], ["O", 0.3724, 0.4113, 0.5584], ["O", 0.0673, 0.5293, 0.8118], ["O", 0.1913, 0.7857, 0.5575], ["Hf", 0.0013, 0.2598, 0.5053], ["O", 0.0298, 0.9827, 0.7893], ["O", 0.5882, 0.8407, 0.7561], ["O", 0.5785, 0.3608, 0.7456], ["O", 0.5705, 0.6037, 0.9739], ["O", 0.6574, 0.6157, 0.4567], ["O", 0.812, 0.2057, 0.6713], ["Ti", 0.5397, 0.8705, 0.5302], ["Ti", 0.4661, 0.7959, 0.6155], ["O", 0.7746, 0.9476, 0.8706], ["O", 0.67, 0.16, 0.9768], ["Ti", 0.4802, 0.2492, 0.7639], ["O", 0.1006, 0.4014, 0.4929], ["O", 0.4528, 0.1437, 0.9531], ["O", 0.8338, 0.1608, 0.904], ["O", 0.6506, 0.716, 0.8235], ["Ti", 0.7895, 0.0051, 0.498], ["Ti", 0.6921, 0.6171, 0.8587], ["O", 0.8636, 0.1047, 0.8236], ["O", 0.1726, 0.2682, 0.5412], ["O", 0.8716, 0.9139, 0.4643], ["Ti", 0.0791, 0.3226, 0.6639], ["O", 0.5842, 0.4415, 0.6079], ["Ti", 0.1602, 0.5381, 0.9231], ["Ti", 0.3726, 0.3102, 0.8453], ["Ti", 0.837, 0.089, 0.7062], ["O", 0.3366, 0.2296, 0.7908], ["O", 0.394, 0.1863, 0.527], ["O", 0.0117, 0.2264, 0.6306], ["O", 0.2281, 0.0204, 0.544], ["O", 0.9905, 0.7403, 0.9327], ["O", 0.7633, 0.3716, 0.8919], ["O", 0.9428, 0.758, 0.662], ["O", 0.3833, 0.2641, 0.7195], ["Hf", 0.7486, 0.5013, 0.6206], ["O", 0.9721, 0.0137, 0.705], ["O", 0.5121, 0.3115, 0.8197], ["O", 0.9085, 0.7917, 0.582], ["Ti", 0.2478, 0.4056, 0.5204], ["Ti", 0.4755, 0.1406, 0.9033], ["O", 0.9819, 0.348, 0.7039], ["O", 0.3035, 0.1854, 0.6119], ["O", 0.2166, 0.8778, 0.8977], ["Ti", 0.9622, 0.634, 0.8171], ["Ti", 0.8331, 0.334, 0.7078], ["O", 0.2407, 0.5624, 0.5247], ["O", 0.9787, 0.0607, 0.963], ["O", 0.1079, 0.6382, 0.4613], ["Ti", 0.7192, 0.2673, 0.9411], ["O", 0.7824, 0.7628, 0.7162], ["O", 0.4629, 0.373, 0.8887], ["Ti", 0.844, 0.2509, 0.8009], ["O", 0.447, 0.6459, 0.6041], ["Ti", 0.7056, 0.7522, 0.7704], ["O", 0.7454, 0.7175, 0.9011], ["Ti", 0.6538, 0.6012, 0.512], ["Ti", 0.939, 0.8754, 0.6262], ["Ti", 0.0237, 0.5929, 0.6459], ["O", 0.204, 0.0639, 0.7385], ["O", 0.0616, 0.8098, 0.7329], ["O", 0.8552, 0.5895, 0.8559], ["O", 0.1367, 0.5834, 0.9744], ["O", 0.6973, 0.6512, 0.6413], ["Ti", 0.1457, 0.6742, 0.5152], ["O", 0.2272, 0.8028, 0.4868], ["Ti", 0.0786, 0.9646, 0.7406], ["Hf", 0.3383, 0.7614, 0.9147], ["O", 0.5487, 0.817, 0.6609], ["Hf", 0.1067, 0.3679, 0.8205], ["O", 0.5871, 0.2773, 0.5513], ["O", 0.8116, 0.3898, 0.7619], ["O", 0.7856, 0.9367, 0.9466], ["Hf", 0.3684, 0.2706, 0.6583], ["O", 0.8085, 0.8568, 0.791], ["O", 0.0101, 0.773, 0.8398], ["O", 0.1471, 0.6754, 0.6316], ["Ti", 0.187, 0.2446, 0.9194], ["O", 0.5134, 0.1077, 0.7487], ["O", 0.8281, 0.5599, 0.9519], ["O", 0.9045, 0.5715, 0.6084], ["O", 0.8439, 0.146, 0.4875], ["O", 0.8418, 0.188, 0.7469], ["Hf", 0.9091, 0.9349, 0.8285], ["O", 0.492, 0.7827, 0.8949], ["O", 0.7664, 0.8855, 0.6396], ["O", 0.9988, 0.5863, 0.6998], ["Ti", 0.6732, 0.4629, 0.7684], ["Ti", 0.6135, 0.9941, 0.7583], ["O", 0.7399, 0.559, 0.5583], ["O", 0.5609, 0.7221, 0.5214], ["Ti", 0.0857, 0.8091, 0.8899], ["O", 0.8953, 0.6565, 0.7706], ["O", 0.7918, 0.701, 0.5078], ["Ti", 0.8973, 0.0197, 0.9229], ["Ti", 0.4374, 0.4901, 0.6007], ["O", 0.7006, 0.1274, 0.5988], ["O", 0.5864, 0.8789, 0.9624], ["Ti", 0.7348, 0.9806, 0.5951], ["Hf", 0.9368, 0.3325, 0.9001], ["O", 0.9307, 0.2179, 0.5572], ["Ti", 0.2376, 0.2108, 0.7443], ["O", 0.526, 0.2376, 0.6415]]}, "definitions": "The barrier for holes is the channel's valence edge less the insulator's, and that for electrons is the insulator's conduction edge less the channel's. By our own rule, the glass's valence edge passes over one filled level for every 20 anions, which in oxides usually puts it 0.2 to 0.7 eV under the highest, and with nitrogen can put it further. Its conduction edge passes over up to as many empty levels that are spread over fewer than ten atoms.", "run_times": ["r²SCAN and HSE06 on the channel's crystal in our DFT code (8 atoms): 28 s on 16 vCPUs (AMD EPYC).", "melt, quench and vibrations of the glass with PET-MAD, 6 runs (105 atoms): 1,801 to 2,863 s each on 4 vCPUs (AMD EPYC).", "r²SCAN relaxation of the glass in our DFT code, 6 runs (105 atoms): 238 to 705 s each on 16 vCPUs (AMD EPYC, Intel Xeon).", "levels of the glass in our DFT code, once with HSE06 and twice with dielectric-dependent PBE0, 6 runs (105 atoms): 349 to 1,155 s each on 16 vCPUs (AMD EPYC, Intel Xeon).", "melt and quench of the insulator on the channel with PET-MAD, 10 runs (250 atoms): 639 to 1,597 s each on 16 vCPUs (AMD EPYC, Intel Xeon).", "r²SCAN relaxation of the stack in our DFT code, 10 runs (250 atoms): 276 to 652 s each on 16 vCPUs (AMD EPYC, Intel Xeon)."]}